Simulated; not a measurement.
{"what": "Modifying a surface, as before an etch: added F, on bare Ag(111)", "coverage": "4 F atoms in the cell, which is 4.6 per nm², or 1/3 for each (1×1) cell of the unreconstructed face", "series": "The coverage changes, through 1, 3, 4, 6, 9, 12, 18 and 24 in the cell.", "method": "Plane-wave PAW DFT in our DFT code, with a smooth cutoff centred on 570 eV, a shifted 4×4 mesh, a dipole correction, and Gaussian smearing of 0.2 eV, extrapolated to zero. Slabs and gases were relaxed in r²SCAN+rVV10. RPBE and rev-vdW-DF2 are single points on the r²SCAN+rVV10 structures and lattice, and of those only rev-vdW-DF2 has dispersion. The cell keeps the untreated lattice, so a modified layer can be strained. Energies have no zero-point, thermal or spin–orbit terms, and none is a barrier. Each slab's energy had a search for lower electronic states, spin-polarised ones included. Each gas is the lowest of a few shapes, in each functional's own lowest spin, which needn't be the measured ground state.", "starting_surface": "Ag₆₀, over 86.3 Å². The slab was cut from the bulk crystal, with 5 atomic layers. The lowest 2 are held at the bulk's places.", "search": "Basin hopping with short anneals, on the learned potentials PET-MAD-XS and PET-MAD-S (1.6), which have no spin, tried 10,062 structures, with the added atoms on the surface, in its bonds and beneath it. The lowest structures with other added elements were also tried here, first on a learned potential. The surface's own atoms could move, but none was added or lost. A structure didn't count if a molecule had come off, if two like added atoms had bonded, if one lay among the held atoms, or if it stood over 6 Å above the starting top. DFT calculated 17 of them, among them 1 with the fcc and hcp hollows swapped, and relaxed 16, with PET-MAD-S choosing the optimiser's steps. DFT ranked them without spin, apart from the few that had a search for lower states. The lowest in this cell needn't be the real surface's form, nor one that it can reach.", "known_errors": "This kind's check against measurements passed for structures, and missed for energies and levels. In r²SCAN+rVV10, 25 bond lengths of adatoms on metals, Si and Ge were off by a mean 1.3% (0.03 Å), and the commonest site was right in all 30 layers, though for I on Ni(100) the lowest structure was a rebuilt one, and not the measured overlayer. It overbound H, O, Cl and I on metals by a mean 12% of the bond to the free atom (0.41 eV in 14 cases, against a mark of 8%), and by 28% in the four with a halogen. On those 14, rev-vdW-DF2 erred by 12% and RPBE by 5%. They take the lowest calculated coverage, which can be below the measured one. In r²SCAN+rVV10, eight changes of a work function, ionisation energy or electron affinity were off by a mean 38% (0.51 eV, against a mark of 25%), and 11 of 12 measured signs were right. The largest error was 87% (2.6 eV), for O on diamond, where the search found a rebuilt layer that the real surface needn't have. Against nine measured enthalpies of reactions among main-group gases, the bare electronic energies were off by a mean 2% (0.16 eV) in r²SCAN+rVV10, 8% in RPBE, 5% in rev-vdW-DF2 and 2% in HSE06. Against four of tungsten's fluorides, which also lack spin–orbit coupling, r²SCAN+rVV10 overbound by a mean 7% (0.9 eV). Removal energies haven't been checked against measurements, and aren't etch rates. They can jump by several eV between coverages, with how well the hole heals. Of about 1,600 whose remaining atoms another calculation also reached, a fifth were over 10% lower with the rest in its lowest known form. RPBE's removal energies can be far below the others'. In one test each on Si, TiN and HfO₂, relaxing the slabs in RPBE at its own volume raised them by 1, 5 and 19% (up to 0.65 eV), which closed under a fifth of that difference. A second search, twice as hard and from another seed, ended over 0.05 eV a cell above or below the first in 3 of 78 plain overlayers, and in 33 of 76 rebuilt layers. Those 33 differed by a median 3% of the mean reaction energy (0.04 eV), and four by over 10%. On the same structures and one k-point, VASP differed from our DFT code by a mean 0.7% in both 173 reaction energies (0.01 eV) and 100 removal energies (0.03 eV). ", "lowest_structure_in_r²SCAN+rVV10": "The added atoms lie on the surface, and break none of its back bonds.", "reaction_energies_eV (negative is downhill)": [{"reaction": "1/2 F₂(g) → F(surface)", "mean_from_the_starting_surface": {"r²SCAN+rVV10": -2.88, "RPBE": -2.21, "rev-vdW-DF2": -2.52}, "methods_on_its_sign": "they agree", "mean_from_3_to_4_in_the_cell": {"r²SCAN+rVV10": -2.84, "RPBE": -2.15, "rev-vdW-DF2": -2.47}}, {"reaction": "F(g) → F(surface)", "mean_from_the_starting_surface": {"r²SCAN+rVV10": -3.74, "RPBE": -3.18, "rev-vdW-DF2": -3.69}, "methods_on_its_sign": "they agree"}, {"reaction": "HF(g) → F(surface) + 1/2 H₂(g)", "mean_from_the_starting_surface": {"r²SCAN+rVV10": -0.07, "RPBE": 0.49, "rev-vdW-DF2": 0.19}, "methods_on_its_sign": "they disagree"}], "taking_off_an_atom": {"about": "The energy to take one atom of the surface into the gas, alone or with ligands from within 5 Å. PET-MAD-S ranked up to 12 unlike atoms that have enough within that reach, mostly with only their own and the nearest others, and DFT relaxed what the easiest of those left behind. That had no further search, so each value is an upper bound on its reaction's energy in this cell. A lone atom was taken from a modified site. Bonds and moves are net changes, since a like atom can drop into the hole. Only these products were tried.", "from_this_surface": [{"leaves_as": "Ag(g)", "its_unpaired_electrons_in_r²SCAN+rVV10": 1, "energy_eV": {"r²SCAN+rVV10": 3.67, "RPBE": 2.06, "rev-vdW-DF2": 3.13}, "methods_on_the_sign": "they agree", "bonds_cut": {"Ag–Ag": 9, "Ag–F": 1}, "atoms_tried": 1, "largest_move_of_the_rest_Å": 1.18}], "from_the_starting_surface": [{"leaves_as": "Ag(g)", "its_unpaired_electrons_in_r²SCAN+rVV10": 1, "energy_eV": {"r²SCAN+rVV10": 3.88, "RPBE": 2.57, "rev-vdW-DF2": 3.41}, "methods_on_the_sign": "they agree", "bonds_cut": {"Ag–Ag": 9}, "atoms_tried": 1, "largest_move_of_the_rest_Å": 0.06}]}, "the_modified_layer": {"about": "All in r²SCAN+rVV10, as means over each group. For the surface's own atoms, two numbers are the values before and after the modification. Bonds are judged by distance. A back bond joins two of the starting surface's atoms, other than H and terminal groups, and counts as broken once it's 25% longer or another atom has gone into it. ICOHP (more negative for a stronger covalent bond, and not a bond energy) and the bond order ICOBI come from our DFT code's own, still provisional projection, and compare only between bonds of the same elements. Bader's charges are left out where their basins are in doubt. Löwdin's depend on the projection, and show only trends.", "added_atoms": [{"atoms": "4 F, bonded to 3 Ag, in an fcc hollow", "height_over_those_Å": 1.48, "Bader_charge_e": -0.7, "Löwdin_charge_e": -0.68, "F–Ag": {"length_Å": 2.28, "ICOHP_eV": -0.83, "ICOBI": 0.11}}], "lowest_and_highest_added_atom_over_the_starting_top_Å": [1.46, 1.46], "mean_distance_to_the_nearest_like_added_atom_Å": {"F": 4.99}, "the_surface's_atoms": [{"atoms": "12 Ag, bonded to 1 F of the added atoms", "rise_Å": -0.03, "Bader_charge_e": [-0.02, 0.21], "change_of_Löwdin_charge_e": 0.21, "back_bonds_an_atom": {"before": 9.0, "kept": 9.0}, "kept_back_bonds": {"to": "Ag", "length_Å": [2.881, 2.874], "ICOHP_eV": [-0.62, -0.59], "ICOBI": [0.099, 0.095]}}], "broken_back_bonds_in_the_cell": 0}, "levels_eV": {"work_function_before_and_after": {"r²SCAN+rVV10": [4.5, 5.96], "RPBE": [4.26, 5.7], "rev-vdW-DF2": [4.74, 6.16]}, "its_change": {"r²SCAN+rVV10": 1.45, "RPBE": 1.44, "rev-vdW-DF2": 1.42}}, "other_structures": {"others_that_r²SCAN+rVV10_relaxed_to_within_0.01_to_0.2_eV_a_cell": 10, "some_with_other_sites_or_bonds (which needn't be the next lowest)": [{"r²SCAN+rVV10_energy_above_this_one_eV_a_cell": 0.06, "added_atoms": "2 F bonded to 3 Ag, in an fcc hollow; 2 F bonded to 3 Ag, in an hcp hollow. Broken bonds of the surface's own: 0."}, {"r²SCAN+rVV10_energy_above_this_one_eV_a_cell": 0.11, "added_atoms": "4 F bonded to 3 Ag. Broken bonds of the surface's own: 24. New ones: 24."}]}, "structure": {"about": "Relaxed in r²SCAN+rVV10, in Cartesian Å, and without its 36 deepest atoms.", "cell": [[9.985, 0.0, 0.0], [-4.993, 8.648, 0.0], [0.0, 0.0, 29.0]], "added": ["F 2.48 7.19 12.85", "F -0.01 2.86 12.85", "F 4.98 2.86 12.85", "F -2.51 7.19 12.85"], "others": ["Ag 1.72 2.86 11.37", "Ag 6.71 2.86 11.37", "Ag -0.78 7.19 11.37", "Ag 4.22 7.19 11.37", "Ag 9.11 1.36 11.37", "Ag 4.12 1.36 11.37", "Ag 6.61 5.69 11.37", "Ag 1.62 5.69 11.37", "Ag 1.62 0.04 11.37", "Ag 6.61 0.04 11.37", "Ag -0.88 4.36 11.37", "Ag 4.12 4.36 11.37", "Ag 0.83 1.42 9.05", "Ag 5.82 1.42 9.05", "Ag -1.67 5.74 9.05", "Ag 3.32 5.74 9.05", "Ag 5.81 7.19 9.05", "Ag 0.81 7.19 9.05", "Ag 8.30 2.86 9.05", "Ag 3.31 2.86 9.05", "Ag -1.67 8.64 9.05", "Ag 3.32 8.64 9.05", "Ag 0.83 4.31 9.05", "Ag 5.82 4.31 9.05"]}, "run_times": ["r²SCAN+rVV10 relaxation of the starting surface in our DFT code, with other functionals' single points (60 atoms): 1,035 s on 16 vCPUs (AMD EPYC).", "r²SCAN+rVV10 relaxations of a gas in our DFT code, with other functionals' single points, 5 runs (1 to 2 atoms): 29 to 1,851 s each on 8 vCPUs (AMD EPYC).", "relaxations with the treatment undone, on the learned potential PET-MAD-S (1.6): 17 s on 32 vCPUs (AMD EPYC 9755).", "r²SCAN+rVV10 relaxations of the surfaces that products leave behind, in our DFT code, with other functionals' single points, 2 runs (59 to 63 atoms): 580 to 1,382 s each on 32 vCPUs (AMD EPYC, AMD EPYC 9755).", "basin hopping on the learned potentials PET-MAD-XS and PET-MAD-S (1.6), 2 runs (64 atoms): 616 to 904 s each on 16 vCPUs (Intel Xeon).", "r²SCAN+rVV10 relaxations of a coverage's candidates in our DFT code, with other functionals' single points, 2 runs (64 atoms): 1,303 to 2,232 s each on 32 vCPUs (AMD EPYC).", "relaxations with a learned potential, and not DFT (64 atoms): 2 s on one shared H100."]}